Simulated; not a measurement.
{"formula": "Ti7WN8", "space_group": "Fm-3m", "property": "dilute substitutional solute", "of": {"solute": "Rh"}, "method": {"name": "r²SCAN supercell, relaxed in a fixed cell and corrected for its strain", "program": "dft", "known_error": "In pure non-magnetic metals, plain r²SCAN missed 22 measured heats of solution by 0.13 eV on average and up to 0.5, 32 changes of volume by 0.6 Å³ and up to 3.8, with transition metals' the worst, and 18 bindings with a vacancy by 0.07 eV and up to 0.2, and all three heats at saturation were 0.3 to 0.7 eV too high; no compound was checked."}, "notes": ["One atom of Rh took the place of one of W or Ti or N in a supercell of 96 atoms that repeats every 10.4 Å, and the atoms were relaxed in the fixed cell. Each of five unlike sites was calculated.", "No site between the atoms was calculated. Each relaxation kept its starting symmetry, so a lower form with less would have been missed. Zero-point motion and the entropy of vibrations are left out.", "An element's sites are numbered in the order in which the structure lists them.", "The values leave out spin–orbit coupling."], "values": {"heat_of_solution_from_its_element_eV": null, "heat_of_solution_at_saturation_eV": null, "change_of_volume_Å3_per_solute_atom": null}, "structure": {"cell": {"a": 8.484}, "sites": [["Ti", "4a", 0, 0, 0], ["Ti", "24d", 0, 0.25, 0.25], ["W", "4b", 0.5, 0.5, 0.5], ["N", "8c", 0.25, 0.25, 0.25], ["N", "24e", 0.247, 0, 0]], "relaxed_in": "r²SCAN", "starting_structure": "an ordered model of a disordered alloy, made by putting other elements into a structure from the Materials Project or the Crystallography Open Database and relaxing it with the learned potential PET-OMat"}, "ground_state": {"method": "r²SCAN", "program": "dft", "energy_above_hull_meV_per_atom": 53, "magnetic_order": "none"}, "notes_on_the_results": {"notes": ["With the Rh on Ti1, a check fails. The crystal itself has a lower form, into which the defect lets it relax. With the atom put back, the supercell of 96 atoms relaxes to 3 meV per atom under the crystal, or 0.28 eV in all. There W has moved furthest, by 0.11 Å, and to within 0.1 Å the space group is C2/m. In a metal, so small a gain may come from the sampling of k-points. With the Rh on Ti2, a check fails. The crystal itself has a lower form, into which the defect lets it relax. With the atom put back, the supercell of 96 atoms relaxes to 3 meV per atom under the crystal, or 0.28 eV in all. There W has moved furthest, by 0.11 Å, and to within 0.1 Å the space group is C2/m. In a metal, so small a gain may come from the sampling of k-points. So the numbers below are only as calculated, and none counts as a value.", "Its heat of solution on W is 1.94 eV, counted from fcc Rh (space group Fm-3m). By these energies the host can't form from its gas at 1000 K and 1 bar, so that is in the growth that needs the least of it, with a chemical potential, counted from the element at 0 K, of 0.00 eV for W, in equilibrium with elemental W and solid TiN from the Materials Project. It would be 2.56 eV on Ti1, 2.62 eV on Ti2, 5.46 eV on N2 and 5.67 eV on N1. At saturation the heat on W is 2.34 eV, with chemical potentials, counted from the elements at 0 K, of −0.40 eV for Rh and 0.00 eV for W, in equilibrium with elemental W, solid TiN from the Materials Project and solid WRh₂ from Alexandria. That heat depends on how stable solid WRh₂ really is, for which only a predicted structure was used. The higher that is, the less dissolves. The host lies 53 meV per atom above its competing phases, which set the chemical potentials. Its own atoms' are on average that much higher, and one element's may be several times that, which would shift the heats.", "Relaxing moves the nearest atoms: 6 N by under 0.01 Å on average. By the cell's stress and the host's bulk modulus, each atom of Rh would swell the crystal by 0.6 Å³, or 7% of a mean atom's volume. The Rh has next to no moment.", "With the Rh on N2, a check fails. The crystal itself has a lower form, into which the defect lets it relax. With the atom put back, the supercell of 96 atoms relaxes to 3 meV per atom under the crystal, or 0.29 eV in all. There W has moved furthest, by 0.12 Å, and to within 0.1 Å the space group is C2/m. In a metal, so small a gain may come from the sampling of k-points. With the Rh on N1, a check fails. The crystal itself has a lower form, into which the defect lets it relax. With the atom put back, the supercell of 96 atoms relaxes to 3 meV per atom under the crystal, or 0.29 eV in all. There W has moved furthest, by 0.12 Å, and to within 0.1 Å the space group is C2/m. In a metal, so small a gain may come from the sampling of k-points. That bears on no value, but does on any figure above for that site or pair."]}, "run_times": {"this_property": ["Choice of a supercell: 3 s on 16 vCPUs (Intel Xeon).", "r²SCAN single point, 3 runs (16 atoms, 1,080 k-points): 41 to 66 s each on 4 vCPUs (AMD EPYC), summing to 2.8 min.", "r²SCAN single point, 14 runs (96 atoms): from 78 s (3×3×3 k-mesh, spin-polarised) to 7.0 min (180 k-points, spin-polarised) on 16 vCPUs (AMD EPYC), summing to 53 min.", "r²SCAN relaxation in a fixed cell, 12 runs (96 atoms, 3×3×3 k-mesh): from 57 s (5 steps) to 4.0 min (11 steps) on 16 vCPUs (AMD EPYC), summing to 28 min.", "Together these used 22 vCPU-hours.", "Its runs, timed or not, include those on the perfect crystal, but not any shared ones behind its elements' energies and its competing phases."]}}